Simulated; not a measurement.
{"formula": "TaMo2Si6", "space_group": "C222", "property": "electric field gradients and quadrupole couplings", "method": {"name": "r²SCAN", "program": "dft", "known_error": "In our tests on 74 crystals, 83 quadrupole couplings of various elements lay typically 10% from the measured ones, and within 25% four times in five, though small ones can be far off."}, "notes": ["The gradients are for atoms at rest. Vzz is the tensor's principal value of largest size. A coupling is the size of eQVzz/h, for the isotope's tabulated quadrupole moment Q (Stone, IAEA, INDC(NDS)-0833, 2021). A site's number counts its element's sites in the structure's order.", "Spin–orbit coupling is left out, which can move the gradients at and beside Ta. In our tests it moved some heavy elements' by next to nothing, and Bi's in Bi₂Se₃ by over half."], "caution": "Some of these results are doubtful; see the notes after them.", "structure": {"cell": {"a": 4.678, "b": 8.047, "c": 6.533}, "sites": [["Ta", "2a", 0, 0, 0], ["Mo", "4k", 0.25, 0.25, 0.6652], ["Si", "4g", 0, 0.3374, 0], ["Si", "8l", 0.2415, 0.418, 0.3348]], "relaxed_in": "r²SCAN", "starting_structure": "a calculated one from the Alexandria database"}, "values": {"sites": {"Ta": {"Vzz_1e21_V_per_m2": -9.01, "asymmetry": 0.21, "isotope": "181Ta", "quadrupole_coupling_size_MHz": 690, "highest_NQR_line_MHz": 147}, "Mo": {"Vzz_1e21_V_per_m2": -2.81, "asymmetry": 0.28, "Vzz_axis": "at 61° to its shortest bond (to Si)", "isotope": "95Mo", "quadrupole_coupling_size_MHz": 1.5, "highest_NQR_line_MHz": 0.442}, "Si1": {"Vzz_1e21_V_per_m2": 1.61, "asymmetry": 0.45}, "Si2": {"Vzz_1e21_V_per_m2": -2.6, "asymmetry": 0.47}}}, "ground_state": {"method": "r²SCAN", "program": "dft", "energy_above_hull_meV_per_atom": 39, "magnetic_order": "none"}, "notes_on_the_results": {"notes": ["By Löwdin's projections, Mo's d orbitals hold 5.68 electrons, and dxy + dx²−y² − (dxz + dyz)/2 − dz² is −0.03, with z along the axis of Vzz. These counts move charge from anions to cations, so they compare only between sites with like neighbours, and to about 0.03 electron. A positive imbalance makes Vzz more positive, but uneven p orbitals, which aren't counted, often outweigh it.", "At Ta, Si1 and Si2, a coarser mesh of k-points may change the gradient by up to a quarter, or by 0.04 × 10²¹ V/m² where it is small."]}, "run_times": {"this_property": ["r²SCAN single point with electric field gradients, 2 runs (9 atoms): 11 s (1,512 k-points) and 22 s (3,300 k-points) on 16 vCPUs (AMD EPYC).", "r²SCAN single point (9 atoms, 756 k-points): 27 s on 4 vCPUs (AMD EPYC).", "Together these used 11 vCPU-minutes."]}}